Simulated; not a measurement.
{"formula": "MgW4O12", "space_group": "P1", "property": "dielectric response", "method": {"name": "r²SCAN+U (U = 3 eV on W) finite displacements for the vibrations and the Born charges, by forces and Berry phases, and HSE06 perturbation theory for the electronic permittivity, at 0 K, in its magnetic order", "program": "dft", "known_error": "In our tests of this method on magnetic insulators in which HSE06 gave a value, most of them with a U, the electronic permittivity was typically 5% from the measured one (12 crystals, whose mean errors reached 10%), and the static one typically 7% (15, many measured at room temperature, whose mean errors reached 21%), but no tested crystal had a moment on a 4d or 5d metal."}, "notes": ["The indices and the reflectance, at normal incidence, hold well below the gap and above the vibrations, and the polarisability is by Clausius and Mossotti's relation. A single permittivity is a mean over directions, and the single index and the reflectance follow from the mean electronic permittivity. The principal indices are listed lowest first, and the birefringence is their spread.", "Tensors have x along a and y in the plane of a and b, and a Born tensor is that of the atom at its site's listed position, with a row for each direction of the field. An element's sites are numbered in the structure's order.", "The listed frequencies are harmonic, at Γ and transverse, with each degenerate set given once. Stability away from Γ wasn't calculated.", "The static permittivity is for a cell that keeps its shape, so it leaves out any part from a piezoelectric strain.", "The values leave out spin–orbit coupling.", "The remaining notes are on the crystal's structure and ground state.", "The gap in r²SCAN+U may be too narrow, but a U on Mo or W can also open a gap in a crystal that is really a metal.", "The magnetic orders were compared without spin–orbit coupling, which is strong on W, and can change which is lowest.", "r²SCAN+U can choose the wrong magnetic order, or give one to a crystal that really has none.", "A U can give moments to a compound with one d electron that really has none, as it does the metal SrVO₃, and VO₂, whose ions really pair."], "caution": "Some of these results are doubtful; see the notes after them.", "values": {"static_permittivity": 39.2, "electronic_permittivity": 10.5, "ionic_permittivity": 28.7, "refractive_index": 3.24, "principal_refractive_indices": [2.866, 3.382, 3.44], "birefringence": 0.574, "reflectance_below_the_gap": 0.279, "electronic_polarisability_Å3_per_formula_unit": 37.6, "static_permittivity_tensor": [[39.4, 8.6, 2.3], [8.6, 41.5, 8.2], [2.3, 8.2, 36.6]], "electronic_permittivity_tensor": [[9.47, 1.63, -0.19], [1.63, 10.5, 0.4], [-0.19, 0.4, 11.6]], "born_charges_e": [{"site": "Mg", "mean": 2.52, "tensor": [[2.15, 0.18, 0.07], [0.02, 2.29, 0.25], [-0.27, -0.13, 3.12]]}, {"site": "W1", "mean": 8.09, "tensor": [[8.38, 1.41, 1.63], [-0.24, 7.71, 0.49], [-1.69, 0.53, 8.18]]}, {"site": "W2", "mean": 7.07, "tensor": [[7.83, -0.08, -1.07], [-1.23, 7.02, 0.83], [0.41, -0.18, 6.35]]}, {"site": "W3", "mean": 8.05, "tensor": [[7.68, -0.57, -1.6], [0.96, 8.19, -0.11], [1.31, 0.05, 8.26]]}, {"site": "W4", "mean": 7.38, "tensor": [[7.38, 0.49, 1.48], [2.3, 7.98, 1.03], [0.12, 0.05, 6.8]]}, {"site": "O1", "mean": -1.62, "tensor": [[-1.04, 0.12, 0.54], [-0.07, -0.88, -0.07], [-0.92, -0.02, -2.96]]}, {"site": "O2", "mean": -2.91, "tensor": [[-3.39, 2.26, 0.13], [2.02, -3.72, -0.4], [0.5, -1.03, -1.63]]}, {"site": "O3", "mean": -3.32, "tensor": [[-4.31, 2.55, 0.58], [2.43, -3.97, -0.05], [-0.01, 0.61, -1.68]]}, {"site": "O4", "mean": -3.28, "tensor": [[-4.2, -2.9, -0.5], [-2.64, -3.96, -0.27], [-0.92, -0.76, -1.68]]}, {"site": "O5", "mean": -3.69, "tensor": [[-4.56, -3.47, -0.67], [-3.23, -4.94, -0.86], [0.56, 0.22, -1.56]]}, {"site": "O6", "mean": -1.67, "tensor": [[-1.15, 0.01, -0.47], [0.19, -0.91, -0.57], [0.86, -0.03, -2.95]]}, {"site": "O7", "mean": -3.45, "tensor": [[-1.62, 0.05, 0.51], [0.15, -1.09, 0.13], [0.7, 0.66, -7.63]]}, {"site": "O8", "mean": -2.54, "tensor": [[-3.28, -1.98, 0.16], [-2.26, -3.28, 0.03], [0.1, 0.03, -1.05]]}, {"site": "O9", "mean": -2.14, "tensor": [[-2.66, -0.98, -0.39], [-1.97, -2.65, -0.36], [-0.35, -0.49, -1.11]]}, {"site": "O10", "mean": -2.53, "tensor": [[-3.3, 1.84, -0.05], [1.93, -3.14, 0.06], [0.12, 0, -1.13]]}, {"site": "O11", "mean": -2.37, "tensor": [[-2.74, 1.11, 0], [1.8, -3.07, -0.16], [-0.06, -0.35, -1.31]]}, {"site": "O12", "mean": -3.6, "tensor": [[-1.19, -0.05, -0.34], [-0.15, -1.59, 0.03], [-0.45, 0.85, -8.01]]}], "infrared_active_frequencies_cm-1": [62, 70, 88, 132, 147, 161, 172, 179, 193, 196, 212, 218, 232, 240, 253, 266, 273, 278, 294, 302, 305, 318, 327, 333, 353, 355, 365, 381, 382, 405, 417, 443, 452, 456, 469, 484, 563, 582, 602, 623, 645, 677, 686, 733, 761, 808, 867, 969], "permittivity_that_each_adds": [2.87, 0.26, 0.24, 1.38, 2.28, 1.08, 1.29, 0.38, 1.98, 1.58, 0.22, 1.33, 1.1, 1.64, 1.26, 0.26, 0.39, 0.69, 0.95, 0.24, 0.25, 0.18, 0.93, 0.66, 0.32, 0.35, 0.39, 0.06, 0.06, 0.16, 0.09, 0.09, 0.04, 0.03, 0.01, 0.04, 0.21, 0.35, 0.46, 1.15, 0.6, 0.52, 0.17, 0.05, 0.06, 0.02, 0.04, 0.0], "other_optical_frequencies_cm-1": [], "highest_polar_longitudinal_frequency_cm-1": 969}, "structure": {"cell": {"a": 5.142, "b": 5.41, "c": 7.443, "alpha": 89.39, "beta": 89.9, "gamma": 90.19}, "sites": [["Mg", "1a", 0.004, -0.0034, 0.0026], ["W", "1a", 0.4913, 0.0405, 0.2688], ["W", "1a", 0.493, 0.0793, 0.757], ["W", "1a", 0.9778, 0.5308, 0.2635], ["W", "1a", 0.9873, 0.564, 0.7566], ["O", "1a", 0.0806, 0.5418, 0.5009], ["O", "1a", 0.1682, 0.2583, 0.1956], ["O", "1a", 0.1739, 0.2553, 0.8222], ["O", "1a", 0.2584, 0.7931, 0.2077], ["O", "1a", 0.2538, 0.7898, 0.8106], ["O", "1a", 0.3926, 0.0664, 0.5051], ["O", "1a", 0.6092, 0.0827, 0.0199], ["O", "1a", 0.6774, 0.3627, 0.3038], ["O", "1a", 0.6825, 0.3824, 0.7226], ["O", "1a", 0.7705, 0.8525, 0.3133], ["O", "1a", 0.7673, 0.8719, 0.7204], ["O", "1a", 0.8966, 0.6132, 0.0198]], "relaxed_in": "r²SCAN+U (U = 3 eV on W)", "starting_structure": "a calculated one from the Materials Project"}, "ground_state": {"method": "r²SCAN+U", "program": "dft", "energy_above_hull_meV_per_atom": 79, "magnetic_order": "antiferromagnetic"}, "notes_on_the_results": {"notes": ["Those differ slightly, which adds to the error of any difference between the runs, and can by itself fail a check.", "Perturbation theory here doesn't take r²SCAN with spin, so the electronic permittivity is HSE06's, on the same structure. The field's k-mesh was a little too coarse. So HSE06's response is corrected by half of the change that PBEsol+U shows from that mesh to a converged one, since HSE06's electronic permittivity changed by about that share in our tests. Uncorrected, the mean electronic permittivity is 10.42.", "Of the 28.7 that the ions add to the mean permittivity, 2.87 comes from the vibration at 62 cm⁻¹ (kinetic energy 85% W and 14% O). The polar vibrations' mean frequency, weighted by what each adds and taken over inverse squares, is 145 cm⁻¹.", "The lowest optical vibration's kinetic energy is 85% W and 14% O, and the highest one's 99% O.", "Where the gap without exact exchange is narrow or closed, as it is here, HSE06's electronic permittivity can be far off.", "For comparison, the crystal was relaxed again and calculated wholly in PBEsol, with a U of 6.2 eV on W. Its volume there is 0.6% larger. Its gap on the k-mesh is then 1.22 eV. That gives a mean electronic permittivity of 6.67 and a static one of 32.9, with the lowest vibration at 63 cm⁻¹. That relaxation, and any run in PBEsol with phonons or Berry phases, count in this record's times, but not in its values.", "The remaining notes are on the crystal's structure and ground state.", "In rougher runs, whose k-points may differ, another magnetic order lies only 0.6 meV per magnetic atom above the one that is given, and has a gap in r²SCAN+U that is about 0.3 eV narrower.", "The ground state's band edges weren't searched for again with spin–orbit coupling, so its gap with that may be too wide."]}, "run_times": {"this_property": ["r²SCAN+U finite-difference Γ-point phonons with their ground state (34 atoms, 54 k-points, spin-polarised): 50 min on 16 vCPUs (AMD EPYC).", "r²SCAN+U single point with Berry-phase polarisation, 103 runs (34 atoms, 112 k-points, spin-polarised): 56 s to 2.5 min each on 16 vCPUs, summing to 3.0 h.", "HSE06 single point (34 atoms, 24 k-points, spin-polarised): 26 min on 16 vCPUs (AMD EPYC).", "HSE06 DFPT permittivity and Born charges with their ground state (34 atoms, 24 k-points, spin-polarised): 84 min on 32 vCPUs (AMD EPYC).", "PBEsol+U single point, 2 runs (34 atoms, 30 k-points, spin-polarised): 27 to 39 s each on 4 vCPUs (AMD EPYC 9R45).", "PBEsol+U search for the lowest filling of the orbitals (34 atoms, 8 k-points, spin-polarised, light settings): 97 s on 4 vCPUs (Intel Xeon 6975P-C).", "PBEsol+U single point, 2 runs (34 atoms, 96 k-points, spin-polarised): 44 to 59 s each on 16 vCPUs (AMD EPYC).", "PBEsol+U single point with band energies, 7 runs (34 atoms, 96 k-points, spin-polarised): from 42 s (bands at 15 k-points) to 84 s (bands at 68 k-points) on 16 vCPUs (AMD EPYC), summing to 7.1 min.", "PBEsol+U DFPT permittivity and Born charges with their ground state (34 atoms, 24 k-points, spin-polarised): 7.5 min on 16 vCPUs (AMD EPYC).", "PBEsol+U DFPT permittivity and Born charges with their ground state (34 atoms, 54 k-points, further k-points of its own for the field's response, spin-polarised): 3.9 min on 16 vCPUs (AMD EPYC).", "PBEsol+U relaxation (34 atoms, 30 k-points, spin-polarised, 10 steps): 84 s on 16 vCPUs (AMD EPYC).", "PBEsol+U DFPT Γ-point phonons, permittivity and Born charges with their ground state (34 atoms, 54 k-points, further k-points of its own for the field's response, spin-polarised): 30 min on 16 vCPUs (AMD EPYC).", "Together these used 127 vCPU-hours."]}}